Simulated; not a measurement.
{"material": "AlN with B on 25% of the cation sites, with the dopants confined to every second basal plane, stress-free", "wanted": "its permittivity, stiffness and piezoelectric constants", "series": ["AlN with 12 B on cation sites, in a cell of 48 formula units, stress-free: the dopants' arrangement changes", "AlN with 12 X on cation sites, in a cell of 48 formula units, with the dopants confined to every second basal plane, stress-free: the element X changes", "AlN with n B on cation sites, in a cell of 48 formula units, with the dopants confined to every second basal plane, stress-free: the number n changes"], "method": "Plane-wave PAW DFT in our DFT code, at 0 K, in a neutral periodic cell of 48 formula units, Al36B12N48, with a smooth cutoff centred at 570 eV (510 in HSE06). Structures were searched with the learned potential PET-MAD, and relaxed on the forces of r²SCAN+rVV10. The cell's a and c are relaxed, and it keeps its hexagonal shape. Values in r²SCAN, PBEsol, LDA and HSE06 are each relaxed again in that functional, on its own lattice. Gaps are between the last filled and the first empty level on four k-points that include Γ, after a search for lower electronic states. Optical permittivities and Born charges are by perturbation theory, on k-points that our DFT code refines. The ions' harmonic response, the stiffness and the Berry phases are by finite differences on the k-point (¼, ¼, ¼), and in HSE06 on those four points.", "definitions": "Permittivities are relative and at fixed strain, stiffnesses are at fixed field, and piezoelectric constants are the proper ones. All are those of one domain, with no part from moving walls, hopping defects or a change of phase. Axis 3 is c, from a cation to the anion that it bonds along c, and the tensors are averaged about it. d33f = e33/C33 and e31f = e31 − e33·C13/C33 are a clamped film's, kt² = e33²/(e33² + ε₀·ε33·C33), and the sound speed is the longitudinal one at open circuit. The effective polar frequency is that at which one vibration with all the Born charges' strength would give the ions' part of the permittivity. The shifts are means along axis 3, for a field or a strain along it, and linearity is tested only there. Coordinations are Hoppe's effective ones.", "known_errors": ["Mean errors of r²SCAN+rVV10 against measurements at room temperature, with marks that were set beforehand: undoped wurtzites' stiffness, 5% on 15 values (mark 10%); undoped wurtzites' piezoelectric constants, 17% on 6 values (mark 20%); undoped wurtzites' static permittivity, 8% on 5 values (mark 15%); AlScN's stiffness, 5% on 14 values (mark 10%) and 8% on 6 changes with doping (mark 50%); AlScN's piezoelectric constants e, 10% on 11 values (mark 20%) and 22% on 2 changes with doping (mark 50%); AlScN's piezoelectric constants d, 13% on 7 values (mark 30%); d33 in wurtzite alloys other than AlScN, 57% on 4 values (mark 30%), which misses; their gain in d33, 37% on 6 changes with doping (mark 50%); AlN alloys' coupling, 36% on 7 values (mark 30%) and 65% on 2 changes with doping (mark 50%), which misses; AlN alloys' sound speed, 6% on 5 values (mark 7%) and 20% on 3 changes with doping (mark 50%); AlN alloys' static permittivity, 19% on 8 values (mark 20%); wurtzites' optical permittivity, 12% on 11 values (mark 10%) and 37% on 5 changes with doping (mark 50%), which misses.", "For AlN and its alloys alone, the sizes were off by these amounts: static permittivity −35 to +15% (9 values); constants e −13 to +24% (14 values); constants d −22 to +28% (9 values); coupling −4 to +94% (7 values); stiffness −16 to +14% (19 values); optical permittivity −6 to −3% (3 values).", "Most alloys' measured values are films' or resonators', and laboratories differ by up to about half, so that error may not all be the method's. Strained films, GaN's piezoelectric constants and hosts other than AlN, GaN and ZnO weren't checked against measurements.", "Against denser k-meshes, in three alloys, the semilocal permittivities, stiffnesses and e33 moved by 0.2% at most, and the shears' e by under 2%.", "In 8 polar cells VASP, along our DFT code's patterns of shifts, differed on average by 12.6% in the ions' part of ε33, 1.2% in e33 and 0.3% in C33.", "In 12 nitride alloys, the standard deviation between two or three quasi-random arrangements was 0 to 8% in e33, 1 to 12% in d33f and 0 to 5% in ε33."], "phases": {"wurtzite": {"static_permittivity_33": {"r²SCAN+rVV10": 9.6, "r²SCAN": 9.63, "PBEsol": 10.22, "LDA": 9.94, "HSE06": 9.51}, "static_permittivity_11": {"r²SCAN+rVV10": 9.51, "r²SCAN": 9.63, "PBEsol": 9.67, "LDA": 9.4, "HSE06": 9.07}, "optical_permittivity_33": {"r²SCAN+rVV10": 4.51, "r²SCAN": 4.5, "PBEsol": 4.92, "LDA": 4.83, "HSE06": 4.42}, "optical_permittivity_11": {"r²SCAN+rVV10": 4.42, "r²SCAN": 4.41, "PBEsol": 4.8, "LDA": 4.71, "HSE06": 4.33}, "e33_C_per_m2": {"r²SCAN+rVV10": 1.51, "r²SCAN": 1.48, "PBEsol": 1.61, "LDA": 1.65, "HSE06": 1.56}, "e31_C_per_m2": {"r²SCAN+rVV10": -0.39, "r²SCAN": -0.36, "PBEsol": -0.44, "LDA": -0.46, "HSE06": -0.42}, "e15_C_per_m2": {"r²SCAN+rVV10": -0.19, "r²SCAN": -0.16, "PBEsol": -0.31, "LDA": -0.33, "HSE06": -0.25}, "d33_pm_per_V": {"r²SCAN+rVV10": 4.5, "r²SCAN": 4.4, "PBEsol": 5.3, "LDA": 5.2, "HSE06": 4.7}, "d31_pm_per_V": {"r²SCAN+rVV10": -1.7, "r²SCAN": -1.7, "PBEsol": -2.2, "LDA": -2.1, "HSE06": -1.9}, "d15_pm_per_V": {"r²SCAN+rVV10": -1.5, "r²SCAN": -1.2, "PBEsol": -2.6, "LDA": -2.7, "HSE06": -1.9}, "d33f_pm_per_V": {"r²SCAN+rVV10": 3.52, "r²SCAN": 3.45, "PBEsol": 3.99, "LDA": 3.9, "HSE06": 3.65}, "e31f_C_per_m2": {"r²SCAN+rVV10": -0.81, "r²SCAN": -0.77, "PBEsol": -0.92, "LDA": -0.95, "HSE06": -0.88}, "thickness_coupling_kt2_percent": {"r²SCAN+rVV10": 5.9, "r²SCAN": 5.6, "PBEsol": 6.6, "LDA": 6.8, "HSE06": 6.3}, "C33_GPa": {"r²SCAN+rVV10": 431, "r²SCAN": 429, "PBEsol": 403, "LDA": 423, "HSE06": 429}, "C11_GPa": {"r²SCAN+rVV10": 397, "r²SCAN": 395, "PBEsol": 372, "LDA": 389, "HSE06": 401}, "C12_GPa": {"r²SCAN+rVV10": 136, "r²SCAN": 133, "PBEsol": 130, "LDA": 136, "HSE06": 137}, "C13_GPa": {"r²SCAN+rVV10": 121, "r²SCAN": 119, "PBEsol": 120, "LDA": 127, "HSE06": 124}, "C44_GPa": {"r²SCAN+rVV10": 131, "r²SCAN": 131, "PBEsol": 120, "LDA": 125, "HSE06": 132}, "sound_speed_along_c_km_per_s": {"r²SCAN+rVV10": 11.8, "r²SCAN": 11.78, "PBEsol": 11.49, "LDA": 11.64, "HSE06": 11.79}, "gap_eV": {"r²SCAN+rVV10": 3.96, "r²SCAN": 3.96, "PBEsol": 3.31, "LDA": 3.32, "HSE06": 4.73}, "lattice_constants_A": {"r²SCAN+rVV10": [3.009, 4.762], "r²SCAN": [3.013, 4.767], "PBEsol": [3.013, 4.771], "LDA": [2.989, 4.737], "HSE06": [3.007, 4.754]}, "what_explains_them_in_r²SCAN+rVV10": {"c_over_a": 1.583, "mean_u": 0.3765, "least_and_most_buckling_of_a_column_A": [0.44, 0.82], "volume_per_cation_site_A3": 18.66, "density_g_per_cm3": 3.287, "by_element": {"Al": {"coordination": 3.9, "bond_A": 1.87, "bader_charge_e": 2.5, "born_charge_11_33_e": [2.55, 2.77], "shift_against_N_pm_per_MV_per_cm": 0.21, "shift_against_N_pm_per_percent_of_strain": 0.98}, "B": {"coordination": 3.5, "bond_A": 1.604, "bader_charge_e": 2.21, "born_charge_11_33_e": [2.29, 2.24], "shift_against_N_pm_per_MV_per_cm": 0.16, "shift_against_N_pm_per_percent_of_strain": 0.39}, "N": {"coordination": 3.3, "bond_A": 1.76, "bader_charge_e": -2.43, "born_charge_11_33_e": [-2.48, -2.64]}}, "largest_shear_stress_that_the_held_shape_leaves_GPa": 1.3, "effective_polar_frequency_11_33_per_cm": [623, 659], "ions'_part_of_the_permittivity_33": {"linear": 5.09, "between fields of ±1 MV/cm": 5.09}, "with_the_ions_clamped": {"e33_C_per_m2": -0.48, "C33_GPa": 547}, "ions'_part_of_e33_C_per_m2": {"linear": 1.99, "between strains of ±0.5%": 1.99}}}}, "changes": {"from": "AlN with B on 25% of the cation sites, stress-free", "the wurtzite phase's static permittivity along c": {"r²SCAN+rVV10": -2.2, "r²SCAN": -1.93, "PBEsol": -2.32, "LDA": -3.04, "HSE06": -1.45, "methods_agree_on_the_sign": "yes"}, "the wurtzite phase's e33, in C/m²": {"r²SCAN+rVV10": 0.46, "r²SCAN": 0.48, "PBEsol": 0.44, "LDA": 0.49, "HSE06": 0.4, "methods_agree_on_the_sign": "yes"}, "the wurtzite phase's d33 with its plane clamped, in pm/V": {"r²SCAN+rVV10": 0.94, "r²SCAN": 0.98, "PBEsol": 0.92, "LDA": 0.98, "HSE06": 0.82, "methods_agree_on_the_sign": "yes"}, "the wurtzite phase's thickness coupling kt², in %": {"r²SCAN+rVV10": 3.4, "r²SCAN": 3.2, "PBEsol": 3.5, "LDA": 3.9, "HSE06": 3.0, "methods_agree_on_the_sign": "yes"}, "the wurtzite phase's C33, in GPa": {"r²SCAN+rVV10": 25, "r²SCAN": 25, "PBEsol": 21, "LDA": 24, "HSE06": 19, "methods_agree_on_the_sign": "yes"}}, "r²SCAN+rVV10_structure_of_the_wurtzite_phase": {"cell_A": [[9.026, 0.0, 0.0], [0.0, 10.422, 0.0], [0.0, 0.0, 9.524]], "fractional_positions": {"Al": "0.0063 0.9899 0.0004; 0.1764 0.2549 0.9987; 0.0027 0.1665 0.2500; 0.1762 0.4229 0.2430; 0.0068 0.9943 0.5023; 0.1760 0.2501 0.5012; 0.9997 0.1663 0.7503; 0.1702 0.4245 0.7501; 0.0028 0.6765 0.2249; 0.1731 0.9106 0.2509; 0.0103 0.5115 0.4956; 0.0095 0.6658 0.7582; 0.1736 0.9094 0.7460; 0.3313 0.1566 0.2456; 0.4943 0.4142 0.2321; 0.4920 0.2487 0.4997; 0.3385 0.1591 0.7523; 0.4938 0.4219 0.7514; 0.3336 0.6673 0.2487; 0.4924 0.9117 0.2482; 0.3347 0.6659 0.7440; 0.4956 0.9127 0.7530; 0.8254 0.2477 0.9981; 0.6658 0.1648 0.2413; 0.8406 0.4231 0.2285; 0.6557 0.9964 0.5003; 0.8318 0.2553 0.4957; 0.6604 0.1639 0.7568; 0.8303 0.4193 0.7532; 0.6556 0.5107 0.9961; 0.6563 0.6700 0.2455; 0.8299 0.9188 0.2429; 0.6551 0.5070 0.4912; 0.8348 0.7516 0.5001; 0.6629 0.6717 0.7489; 0.8263 0.9131 0.7586", "B": "0.0663 0.5311 0.0111; 0.1918 0.7482 0.0035; 0.1802 0.7514 0.5027; 0.3381 0.9812 0.0088; 0.4945 0.1914 0.0173; 0.3341 0.9838 0.5052; 0.3442 0.5159 0.0026; 0.4897 0.7573 0.0085; 0.3320 0.5028 0.5010; 0.4886 0.7520 0.5049; 0.6471 0.9917 0.0129; 0.7725 0.7785 0.0180", "N": "0.0043 0.9965 0.1950; 0.1704 0.2524 0.1935; 0.0042 0.1671 0.4462; 0.1879 0.4282 0.4410; 0.9993 0.9944 0.7011; 0.1719 0.2513 0.7004; 0.0024 0.1632 0.9453; 0.1795 0.4390 0.9494; 0.0134 0.5076 0.1623; 0.1757 0.7525 0.1687; 0.0193 0.6833 0.4295; 0.1874 0.9040 0.4509; 0.9993 0.5007 0.6891; 0.1687 0.7471 0.6672; 0.0589 0.6616 0.9480; 0.1918 0.9043 0.9464; 0.3317 0.9943 0.1708; 0.4961 0.2406 0.1657; 0.3339 0.1384 0.4427; 0.4760 0.4224 0.4350; 0.3343 0.9963 0.6719; 0.4987 0.2519 0.6938; 0.3503 0.1451 0.9523; 0.4736 0.4508 0.9392; 0.3364 0.5068 0.1673; 0.4949 0.7512 0.1715; 0.3337 0.6697 0.4500; 0.4788 0.9042 0.4482; 0.3328 0.5018 0.6651; 0.4980 0.7512 0.6709; 0.3446 0.6799 0.9505; 0.4921 0.9120 0.9576; 0.6582 0.9962 0.1774; 0.8346 0.2490 0.1916; 0.6609 0.1672 0.4355; 0.8376 0.4280 0.4302; 0.6625 0.9977 0.6936; 0.8290 0.2480 0.6931; 0.6421 0.1411 0.9577; 0.8116 0.4126 0.9418; 0.6641 0.5026 0.1914; 0.8219 0.7533 0.1660; 0.6434 0.6836 0.4417; 0.8302 0.9192 0.4377; 0.6634 0.5039 0.6871; 0.8381 0.7475 0.6960; 0.6549 0.6959 0.9511; 0.8035 0.9115 0.9586"}}, "run_times": ["one phase's search with PET-MAD, and its r²SCAN+rVV10 relaxations in our DFT code, 2 runs (96 atoms): 329 to 356 s each on 8 vCPUs (AMD EPYC).", "r²SCAN+rVV10 relaxations and responses to fields and strains, for 1 phase, in our DFT code (96 atoms): 802 s on 16 vCPUs (AMD EPYC).", "the phases relaxed again in r²SCAN, in our DFT code, with steps from PET-MAD (96 atoms): 56 s on 8 vCPUs (AMD EPYC).", "r²SCAN relaxations and responses to fields and strains, for 1 phase, in our DFT code (96 atoms): 469 s on 16 vCPUs (AMD EPYC).", "the phases relaxed again in PBEsol, in our DFT code, with steps from PET-MAD (96 atoms): 29 s on 8 vCPUs (AMD EPYC).", "PBEsol relaxations and responses to fields and strains, for 1 phase, in our DFT code (96 atoms): 347 s on 16 vCPUs (AMD EPYC).", "the phases relaxed again in LDA, in our DFT code, with steps from PET-MAD (96 atoms): 26 s on 8 vCPUs (AMD EPYC).", "LDA relaxations and responses to fields and strains, for 1 phase, in our DFT code (96 atoms): 311 s on 16 vCPUs (AMD EPYC).", "HSE06 relaxations and responses to fields and strains, for 1 phase, in our DFT code (96 atoms): 110 s on one H200."]}